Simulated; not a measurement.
{"formula": "Ga4GeS7", "space_group": "Pc", "property": "large polarons", "method": {"name": "r²SCAN, by Fröhlich's model and Feynman's solution of it, from the band masses, the Born charges and the vibrations at Γ", "program": "dft", "known_error": "In our tests on six simple semiconductors and halides, the electrons' coupling lay within 20% of the value that follows from measurements in five (listed by Devreese, arXiv:cond-mat/0004497) and was half of it in CuCl (whose measured phonon we took from memory), and holes, edges of d or f bands and compounds of Pb, Bi or Po weren't tested."}, "notes": ["Masses are in electron masses, at the polar phonons' energy from each band edge, and α is the Fröhlich coupling. The model leaves out short-range forces, which can trap a carrier whatever its α.", "Here k is in the reciprocal vectors of the cell that is given.", "The remaining notes are on the crystal's structure and ground state.", "The gap in r²SCAN is typically 20 to 30% too narrow, by our tests."], "structure": {"cell": {"a": 7.221, "b": 6.451, "c": 12.467, "beta": 107.14}, "sites": [["Ga", "2a", 0, 0.0748, 0], ["Ga", "2a", 0.2566, 0.4228, 0.5094], ["Ga", "2a", 0.3794, 0.2497, 0.2459], ["Ga", "2a", 0.5153, 0.0823, 0.0035], ["Ge", "2a", 0.8726, 0.3213, 0.223], ["S", "2a", 0.0976, 0.0572, 0.1937], ["S", "2a", 0.2206, 0.2492, 0.9305], ["S", "2a", 0.3569, 0.4192, 0.6951], ["S", "2a", 0.4866, 0.2566, 0.4415], ["S", "2a", 0.6151, 0.0608, 0.1971], ["S", "2a", 0.7324, 0.2665, 0.95], ["S", "2a", 0.9668, 0.2579, 0.4321]], "relaxed_in": "r²SCAN", "starting_structure": "a guess, made by putting other elements into another crystal's structure, and relaxing or resizing it with learned potentials"}, "values": {"electron_frohlich_coupling": 1.46, "electron_polaron_binding_meV": 37, "electron_polaron_mass_m_e": 0.5, "hole_frohlich_coupling": 3.73, "hole_polaron_binding_meV": 100, "hole_polaron_mass_m_e": 7.2, "mean_longitudinal_polar_phonon_meV": 26}, "ground_state": {"method": "r²SCAN", "program": "dft", "energy_above_hull_meV_per_atom": 7, "magnetic_order": "none"}, "notes_on_the_results": {"notes": ["ε∞ is 5.47 and ε₀ is 11.2, and 1/ε∞ − 1/ε₀, as a mean over directions, is 0.0899. The longitudinal polar modes that screen most lie between 9 and 51 meV. One mean stands for them only roughly.", "Electrons, at Γ: the conductivity mass is 0.38, and α uses ⟨√m⟩² = 0.41. Summed over the polar modes, α is 1.46, and with a mean phonon of 25 meV the length √(ħ/2mω) is 19.2 Å. The polaron is bound by 37.4 meV, and its mass is 0.50. By direction and band, the masses run from about 0.26 to 1.0 or more, so one mass stands for them only roughly.", "Holes, at a point near k = (0.37, 0, −0.05): the conductivity mass is 2.3, and α uses ⟨√m⟩² = 2.7. Summed over the polar modes, α is 3.73, and with a mean phonon of 25 meV the length √(ħ/2mω) is 7.4 Å. The polaron is bound by 99.9 meV, and its mass is 7.2. With the band's anisotropy, the coupling is taken to add to the polaron's mass as α = 4.54 would in a round band. By direction and band, the masses run from about 1.6 to 12 or more, so one mass stands for them only roughly."]}, "run_times": {"this_property": ["r²SCAN DFPT Γ-point phonons, permittivity and Born charges with their ground state (24 atoms, 36 k-points, further k-points of its own for the field's response): 1.7 min on 16 vCPUs (AMD EPYC).", "r²SCAN single point with band energies, 2 runs (24 atoms, 24 k-points): 27 s (bands at 105 k-points) and 52 s (bands at 197 k-points) on 16 vCPUs.", "r²SCAN single point with band energies (24 atoms, 24 k-points, bands at 1 k-point): 11 s on 4 vCPUs (AMD EPYC).", "Together these used 49 vCPU-minutes."]}}